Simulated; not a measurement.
{"formula": "DyMn2Ge2", "space_group": "I4/mmm", "property": "orbital make-up of the electronic states", "method": {"name": "r²SCAN, with Löwdin's projections of the states", "program": "our DFT code", "known_error": "In our tests on 61 crystals, our DFT code and VASP agreed within 0.05 eV on a centre and 1 point on a share nine times in ten, but another choice of orbitals often changes a share by 10 to 60% of itself, and typically moves a centre by 0.1 eV, or by 0.3 for an early metal's d and 0.7 for a metal's p."}, "notes": ["Our DFT code projects the states on free atoms' orbitals, made orthogonal by Löwdin's method, and our own script averages over energy, so counts and shares are approximate.", "A shell's centre is the mean energy of the middle 80% of its filled states, over all its element's atoms, and its marks are the means around their 10% and 90% points. Its count includes its share of the bonds, so a formally empty shell has one too.", "Energies are from the Fermi level, and states are counted down to −12 eV, or −17 for Dy 5d, Ge 4s and Ge 4p. A shell may have gaps between its marks, so its centre is a mean and needn't be a level. Weight in a distant band can pull a mark far out, and the centre too.", "Densities of states are of both spins, and are converged to about 5%, except beside narrow peaks and in dips. Those at the Fermi level are averaged over about 0.1 eV, so beside a steep edge they take in its tail.", "The rest of the states lies in shells that aren't named, such as most elements' outer s, or in no orbital, as between the atoms. Most metals' empty p shells aren't projected on, so their neighbours' counts and shares take in part of that weight.", "The d shell of Dy is wide enough to take in part of the neighbours' states, so its weight in the filled states and at the Fermi level can be too high.", "The remaining notes are on the crystal's structure and ground state.", "Dy is calculated as trivalent, with its 4f electrons held in the core, so their moment and levels are left out. Its PAW file is pslibrary's, regenerated with an added f projector that was set by agreement with VASP.", "r²SCAN can give a metal moments that are too large, or that the real one lacks, and can choose the wrong order.", "r²SCAN's large moments on Mn made several metals' volumes over 5% too large in our tests."], "caution": "The crystal's structure or ground state is in some doubt; see the notes after the results.", "values": {"filled_shells": {"Dy 5d": {"electrons_per_atom": 2.2, "centre_eV": -2.84, "lower_mark_eV": -8.3, "upper_mark_eV": -0.4}, "Mn 3d": {"electrons_per_atom": 5.6, "centre_eV": -3.1, "lower_mark_eV": -4.5, "upper_mark_eV": -1.0}, "Ge 4s": {"electrons_per_atom": 1.4, "centre_eV": -9.4, "lower_mark_eV": -11.0, "upper_mark_eV": -4.8}, "Ge 4p": {"electrons_per_atom": 3.3, "centre_eV": -3.39, "lower_mark_eV": -6.2, "upper_mark_eV": -1.2}}, "states_at_the_fermi_level_per_eV_per_atom": 0.5, "mean_states_per_eV_per_atom_in_ranges_from_the_fermi_level": {"−1.5 to 0 eV": 0.45, "−0.3 to 0 eV": 0.52, "0 to 0.3 eV": 0.42, "0 to 1.5 eV": 0.68}, "shares_at_the_fermi_level_percent": {"Mn 3d": 48, "Dy 5d": 26, "Ge 4p": 14, "Ge 4s": 2, "the rest": 9}, "states_at_the_fermi_level_per_eV_per_atom_of_its_element": {"Dy 5d": 0.65, "Mn 3d": 0.6, "Ge 4s": 0.029, "Ge 4p": 0.18}}, "structure": {"cell": {"a": 4.068, "c": 10.863}, "sites": [["Dy", "2a", 0, 0, 0], ["Mn", "4d", 0, 0.5, 0.25], ["Ge", "4e", 0, 0, 0.3846]], "relaxed_in": "r²SCAN", "starting_structure": "a calculated one from the Materials Project"}, "ground_state": {"method": "r²SCAN", "program": "our DFT code", "energy_above_hull_meV_per_atom": 0, "magnetic_order_without_4f_moments": "antiferromagnetic"}, "notes_on_the_results": {"notes": ["Within 1.5 eV of the Fermi level the density of states, per eV and atom and averaged over about 0.1 eV, is highest (1.27) at the upper end of that range. Within 1.5 eV of the Fermi level it is lowest (0.35) at +0.10 eV.", "The remaining notes are on the crystal's structure and ground state.", "In its magnetic order, a distortion shifts atoms by up to 0.03 Å, which is averaged out in the structure that is given."]}, "run_times": {"this_property": ["Our DFT code, r²SCAN single point with density of states (20 atoms, 243 k-points, 768-point k-mesh for the density of states, spin-polarised): 42 s on 16 vCPUs (AMD EPYC)."]}}